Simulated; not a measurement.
{"formula": "BiGaS3", "space_group": "Ama2", "property": "one free layer's structure and bands, and the energy to peel it off the crystal", "method": {"name": "r²SCAN+rVV10, with HSE06 for the gap that is marked so", "program": "dft", "known_error": "In our tests its exfoliation energies lay within the wide scatter of measurements for three crystals and 35% under the one measurement for a fourth, the gaps of 11 monolayers were on average a fifth narrower than tunnelling spectra give on a substrate (which itself narrows them), and the ionisation energies of three dichalcogenides were within 0.15 eV of the usual values on a substrate, so that with the narrow gaps their affinities came out 0.4 to 0.6 eV too large, while wide-gap BN's ionisation energy was 1.5 eV too small. Those tests were all without HSE06."}, "notes": ["X lies along the layer's a, and Y along its b.", "The layer's other figures leave out spin–orbit coupling.", "The shortest contact between the crystal's layers is S–S.", "The layer was relaxed with about 14 Å of vacuum between its images, keeping its symmetry, and wasn't tested for distortions or unstable vibrations. Its cell is converged to about 0.3% by its stress, with any steps made between relaxations in fixed cells.", "The space group and the ground state are the bulk crystal's, as are the sizes of the errors in the later notes, though their warnings about the method hold for the layer too.", "The remaining notes are on the crystal's structure and ground state.", "Without spin–orbit coupling, the gap in r²SCAN+rVV10 of a compound of Pb, Bi or Po can be far wider than the real one, as it is in PbTe and Bi₂Te₃.", "With spin–orbit coupling a gap in r²SCAN+rVV10 is usually too narrow, so it needn't be nearer the real one than the gap without."], "caution": "Some of these results are doubtful; see the notes after them.", "structure": {"free_layer": {"layer_group_in_its_standard_setting": "pm2_1n", "cell": {"a": 3.856, "b": 6.209, "gamma": 90.0}, "columns": ["element", "x", "y", "height_Å"], "atoms": [["Bi", 0.5, 0.5269, -1.865], ["Bi", 0.0, 0.0269, 1.865], ["Ga", 0.0, 0.9744, -2.939], ["Ga", 0.5, 0.4743, 2.939], ["S", 0.5, 0.8163, -3.88], ["S", 0.0, 0.3256, -3.396], ["S", 0.0, 0.8219, -0.864], ["S", 0.5, 0.3219, 0.864], ["S", 0.5, 0.8256, 3.396], ["S", 0.0, 0.3163, 3.88]], "relaxed_in": "r²SCAN+rVV10"}, "bulk_crystal": {"cell": {"a": 3.872, "b": 21.377, "c": 6.173}, "sites": [["Bi", "4b", 0.25, 0.1625, 0], ["Ga", "4b", 0.25, 0.3874, 0.0495], ["S", "4b", 0.25, 0.0693, 0.7074], ["S", "4b", 0.25, 0.2904, 0.2044], ["S", "4b", 0.25, 0.4103, 0.6973]], "relaxed_in": "r²SCAN+rVV10", "starting_structure": "a calculated one from the Alexandria database"}}, "values": {"exfoliation_energy_meV_per_Å2": 13.0, "exfoliation_energy_meV_per_atom": 31, "exfoliation_energy_from_a_better_stacking_meV_per_Å2": 16.1, "layer_band_gap_eV": 2.2, "layer_gap_is_direct": false, "layer_least_direct_gap_eV": 2.57, "layer_valence_top_at": "a point 0.4 of the way from Γ to X", "layer_conduction_bottom_at": "Γ", "layer_band_gap_hse06_eV": 2.65, "layer_band_gap_with_spin_orbit_eV": 1.77, "layer_ionisation_energy_eV": 6.47, "layer_electron_affinity_eV": 4.28, "layer_magnetic_order": "none", "layer_thickness_between_outermost_nuclei_Å": 7.76, "layer_strain_when_freed_percent": {"least": -0.4, "greatest": 0.6}, "layer_spacing_in_the_crystal_Å": 10.69, "shortest_contact_between_layers_Å": 3.54}, "ground_state": {"method": "r²SCAN+rVV10", "program": "dft", "energy_above_hull_meV_per_atom": 43, "magnetic_order": "none"}, "notes_on_the_results": {"notes": ["By an estimate from runs of rigid layers, the crystal would gain 3.1 meV/Å² by sliding its layers to another stacking.", "Where the edges lie is less sure than the gap, since other valleys may come close.", "In HSE06, by the DFT code, at the same positions and without spin–orbit coupling, the layer's gap is 2.65 eV, indirect by 0.39 eV. The crystal's gap in HSE06 is 2.41 eV.", "In the DFT code's r²SCAN+rVV10, the layer's gap is 1.77 eV with spin–orbit coupling and 2.20 eV without.", "The remaining notes are on the crystal's structure and ground state.", "Learned potentials relaxed some other structures of this formula and put them higher, and DFT didn't calculate them, so one may still be lower."]}, "run_times": {"this_property": ["r²SCAN+rVV10 single point, 30 runs (10 atoms): from 13 s to 20 s (both of those: 72 k-points) on 4 vCPUs (AMD EPYC), summing to 8.3 min.", "r²SCAN+rVV10 relaxation in a fixed cell, 4 runs (10 atoms, 24 k-points, cell with vacuum, 5 steps): 22 to 28 s each on 4 vCPUs (AMD EPYC), summing to 1.7 min.", "r²SCAN+rVV10 single point with band energies, 2 runs (10 atoms, bands at 54 k-points, cell with vacuum): 13 s (20 k-points) and 19 s (24 k-points) on 16 vCPUs (AMD EPYC).", "r²SCAN+rVV10 single point with band energies, 2 runs (10 atoms, bands at 23 k-points, cell with vacuum): 28 s (20 k-points) and 30 s (24 k-points) on 4 vCPUs (AMD EPYC).", "HSE06 single point with band energies (10 atoms, 24 k-points, bands at 5 k-points, cell with vacuum): 31 s on 32 vCPUs (AMD EPYC).", "HSE06 single point with band energies (10 atoms, 48 k-points, bands at 3 k-points): 20 s on 16 vCPUs (AMD EPYC).", "r²SCAN+rVV10+SOC single point with band energies, 2 runs (10 atoms, 18 k-points, cell with vacuum): 19 s (with a search for the band edges over many further k-points) and 22 s (bands at 14 k-points) on 16 vCPUs (AMD EPYC).", "Together these used 85 vCPU-minutes."]}}